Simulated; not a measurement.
{"formula": "LiMn3CrO8", "space_group": "R3m", "property": "magnetic ground state among collinear orders", "method": {"name": "r²SCAN+U (U = 1.7 eV on Mn and 1 eV on Cr)", "program": "dft", "known_error": "On oxides and halides with a U in our tests, it told rightly whether a magnet has a net moment or is an antiferromagnet in 158 of 184, missed measured ordered moments by 0.3 μB on average, and gave an order to 10 of 11 that really have none. Its competing phases and elements may have used any of our builds. Put on one zero, their energies agreed within 0.13 meV per atom in nine of ten, but about one magnetic run in fifty ended in another state."}, "notes": ["The moments are spins alone, and a site's is that within a sphere whose radius is about 0.4 of its atom's shortest bond.", "A label such as O1 counts that element's sites, in the structure's order.", "In our tests on oxides, the gap in r²SCAN with a U missed measured ones by 0.5 eV on average, and was about as often too wide as too narrow."], "caution": "Some of these results are doubtful; see the notes after them.", "values": {"magnetic_order": "ferromagnetic", "kind_of_order_is_decided_in_this_method": true, "net_moment_μB_per_formula_unit": 12.0, "magnetisation_T": 1.03, "site_moments_μB": {"Mn": 2.71, "Cr": 2.41, "O1": -0.07, "O2": -0.04, "O4": -0.04}, "list_of_orders": [{"order": "parallel spins", "energy_meV_per_magnetic_atom": 0}, {"order": "spins opposed in none of the Mn–Mn pairs at 2.84 Å, none of the Cr–Mn pairs at 2.88 Å, none of the Mn–Mn pairs at 2.89 Å and all of the Cr–Mn pairs at 2.93 Å", "energy_meV_per_magnetic_atom": 3.4}, {"order": "spins opposed in none of the Mn–Mn pairs at 2.84 Å, none of the Cr–Mn pairs at 2.88 Å, 2/3 of the Mn–Mn pairs at 2.89 Å and 1/3 of the Cr–Mn pairs at 2.93 Å", "energy_meV_per_magnetic_atom": 3.5}, {"order": "Cr opposed to Mn (spins opposed in none of the Mn–Mn pairs at 2.84 Å, all of the Cr–Mn pairs at 2.88 Å, none of the Mn–Mn pairs at 2.89 Å and all of the Cr–Mn pairs at 2.93 Å)", "energy_meV_per_magnetic_atom": 17.2}]}, "structure": {"cell": {"a": 5.724, "c": 14.335}, "sites": [["Li", "3a", 0, 0, 0], ["Mn", "9b", 0.1652, 0.8348, 0.4559], ["Cr", "3a", 0, 0, 0.6212], ["O", "3a", 0, 0, 0.3872], ["O", "3a", 0, 0, 0.8588], ["O", "9b", 0.1501, 0.8499, 0.7131], ["O", "9b", 0.1848, 0.8152, 0.1964]], "relaxed_in": "r²SCAN+U (U = 1.7 eV on Mn and 1 eV on Cr)", "starting_structure": "a calculated one from the Materials Project"}, "ground_state": {"method": "r²SCAN+U", "program": "dft", "energy_above_hull_meV_per_atom": 25}, "notes_on_the_results": {"notes": ["By their coarse meshes of k-points, the list's energies can be several meV off.", "This is the lowest state found from 12 collinear starts. The list's distances and energies, per Mn or Cr atom, are from rougher runs with fewer k-points, on the structure relaxed from parallel spins. With the two compared states relaxed and with the full k-points, the best other state lies 2.5 meV per Mn or Cr atom higher. The gap depends on the magnetic order: on the k-points of the final runs in r²SCAN+U, an order with opposed spins at +2.5 meV per Mn or Cr atom has a gap about 0.5 eV wider than the given order's. The list leaves out further states, from +4.3 up."]}}